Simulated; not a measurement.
{"formula": "Mg3HgS4", "space_group": "P-43m", "property": "electronic permittivity and Born charges", "method": {"name": "HSE06 perturbation theory, with the ions held, on the structure from r²SCAN", "program": "dft", "known_error": "In our tests of HSE06 on 19 crystals without moments, the electronic permittivity was typically 2% from the measured one, and at worst 35% too low."}, "notes": ["The indices and the reflectance, at normal incidence, hold well below the gap and above the vibrations, and the polarisability is by Clausius and Mossotti's relation.", "Tensors have x along a and y in the plane of a and b, and a Born tensor is that of the atom at its site's listed position, with a row for each direction of the field.", "The structure's stability wasn't tested in HSE06.", "The values leave out spin–orbit coupling.", "The remaining notes are on the crystal's structure and ground state.", "The gap in r²SCAN is typically 20 to 30% too narrow, by our tests."], "structure": {"cell": {"a": 5.724}, "sites": [["Mg", "3c", 0, 0.5, 0.5], ["Hg", "1a", 0, 0, 0], ["S", "4e", 0.2587, 0.2587, 0.2587]], "relaxed_in": "r²SCAN", "starting_structure": "a calculated one, made by putting other elements into a structure from the Materials Project or the Crystallography Open Database and relaxing it with the learned potential PET-OMat"}, "values": {"electronic_permittivity": 4.48, "refractive_index": 2.12, "principal_refractive_indices": [2.115, 2.115, 2.115], "birefringence": 0.0, "reflectance_below_the_gap": 0.128, "electronic_polarisability_Å3_per_formula_unit": 24.0, "electronic_permittivity_tensor": [[4.48, 0, 0], [0, 4.48, 0], [0, 0, 4.48]], "born_charges_e": [{"site": "Mg", "mean": 1.95, "tensor": [[1.65, 0, 0], [0, 2.09, 0], [0, 0, 2.09]]}, {"site": "Hg", "mean": 2.34}, {"site": "S", "mean": -2.04, "tensor": [[-2.04, -0.14, -0.14], [-0.14, -2.04, -0.14], [-0.14, -0.14, -2.04]]}]}, "ground_state": {"method": "r²SCAN", "program": "dft", "energy_above_hull_meV_per_atom": 34, "magnetic_order": "none"}, "run_times": {"this_property": ["HSE06 single point (8 atoms, 3×3×3 k-mesh): 5 s on 16 vCPUs (AMD EPYC).", "HSE06 DFPT permittivity and Born charges with their ground state (8 atoms, 3×3×3 k-mesh, 4×4×4 k-mesh for the field's response in a reduced basis, 8×8×8 k-mesh for the sum of the electric susceptibility, 3×3×3 k-mesh for the exact exchange in that response): 5.3 min on 16 vCPUs (AMD EPYC).", "Together these used 87 vCPU-minutes."]}}